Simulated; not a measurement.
{"formula": "HfAl3", "space_group": "I4/mmm", "property": "electron–phonon coupling and superconductivity", "method": {"name": "Harmonic phonons and their coupling to the electrons by linear response in PBEsol, with spin–orbit coupling, and then the isotropic Eliashberg equations, with an assumed μ* of 0.13, the conventional value (arXiv:cond-mat/9604124), which we take at the phonons' root mean square energy", "program": "dft", "known_error": "In our tests on 11 heavy superconductors it gave 0.4 to 3.4 times the measured transition temperatures, and typically 0.8 times."}, "notes": ["The mesh of phonons stands for a supercell 12 Å wide. The electrons' smearing of 0.4 eV, with which the phonons were calculated, can hide a weak charge-density wave. For the sums over the Fermi surface, the phonons and their coupling were interpolated onto a much denser mesh.", "A transition temperature of zero means that none was found down to 0.1 K.", "It's in PBEsol since we don't run r²SCAN's linear response with spin–orbit coupling."], "caution": "Some of these results are doubtful; see the notes after them.", "structure": {"cell": {"a": 3.921, "c": 8.858}, "sites": [["Hf", "2a", 0, 0, 0], ["Al", "2b", 0, 0, 0.5], ["Al", "4d", 0, 0.5, 0.25]], "relaxed_in": "r²SCAN", "starting_structure": "a calculated one from the Materials Project"}, "values": {"electron_phonon_coupling_lambda": 0.2, "lambda_by_the_element_that_moves": {"Hf": 0.06, "Al": 0.14}, "three_lowest_branches_share_of_lambda_percent": 34, "most_strongly_coupled_share_of_the_zone_that_gives_half_of_lambda_percent": 43, "superconducting_temperature_K": 0.0, "superconducting_temperature_at_other_mu_star_K": {"0.10": 0, "0.16": 0}, "superconducting_temperature_anisotropic_K": 0.0, "sommerfeld_coefficient_with_phonon_enhancement_mJ_per_K2_per_mol_of_formula_units": 3.5, "states_of_both_spins_at_fermi_level_per_eV_per_atom": 0.31, "plasma_energy_eV": 4.8, "root_mean_square_fermi_speed_1e6_m_per_s": 0.69, "coupling_weighted_logarithmic_mean_phonon_energy_meV": 23, "coupling_weighted_root_mean_square_phonon_energy_meV": 28, "lambda_times_mean_square_phonon_energy_meV2": 160, "phonon_energy_below_which_half_of_lambda_lies_meV": 27, "highest_phonon_energy_meV": 43}, "ground_state": {"method": "r²SCAN", "program": "dft", "energy_above_hull_meV_per_atom": 14, "magnetic_order": "none"}, "notes_on_the_results": {"notes": ["The values aren't for the structure given, but for the one to which it relaxes again in PBEsol without spin–orbit coupling, where its volume is 0.7% smaller.", "With an eighth of the points on the mesh for the Fermi surface, λ comes out within 1%. The full mesh's density of states is within 3% of the converged one. The phonons' own mesh wasn't refined. The phonons were calculated directly at none of the wavevectors that would double the primitive cell, so an instability there could be missed.", "The remaining notes are on the crystal's structure and ground state.", "The crystal lies 14 meV per atom above another structure of this formula, one from the Materials Project in space group I4/mmm too but with its atoms arranged differently."]}, "run_times": {"this_property": ["PBEsol single point (4 atoms, 128 k-points): 3 s on 4 vCPUs (AMD EPYC 9R45).", "PBEsol relaxation, 2 runs (4 atoms, 5 steps): 10 s (600 k-points) and 30 s (3,200 k-points) on 4 vCPUs (Intel Xeon).", "PBEsol+SOC DFPT electron–phonon coupling with its ground state, Boltzmann resistivity and Eliashberg equations (4 atoms, 9×9×9 k-mesh, 3×3×3 q-mesh, 26×26×26 fine k- and q-mesh): 15 min on 60 vCPUs (AMD EPYC).", "Together these used 15 vCPU-hours."]}}